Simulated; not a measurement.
{"formula": "Cs3Rb2UO6", "space_group": "C2/m", "property": "plasma frequency and Fermi velocity", "method": {"name": "r²SCAN", "program": "The DFT code and BoltzTraP2 26.3.1", "known_error": "In our tests on 28 metals, its plasma frequencies missed the measured ones by 13% in the median and were mostly too high, most of all in the magnets Fe and FeSn, at 1.7 and 2.6 times the measured."}, "notes": ["BoltzTraP2 interpolated the bands from 654 irreducible k-points. The sums over the Fermi surface are at 300 K, without spin–orbit coupling. The plasma frequency is Drude's, unscreened. All electrons are taken to have one mean free path λ, which isn't calculated. Correlations that make electrons heavier are left out.", "In reality an actinide's 5f bands are much changed by spin–orbit coupling and by correlation, which are left out, so these figures are only a rough guide wherever those bands reach the Fermi level.", "These are the figures of the magnetic order that is given, and can change much with that order.", "The remaining notes are on the crystal's structure and ground state.", "Without a U, r²SCAN can turn an insulating oxide or halide with moments into a metal.", "r²SCAN can give a metal moments that are too large, or that the real one lacks, and can choose the wrong order."], "caution": "Some of these results are doubtful; see the notes after them.", "structure": {"cell": {"a": 6.865, "b": 11.811, "c": 6.998, "beta": 108.42}, "sites": [["Cs", "2a", 0, 0, 0], ["Cs", "4g", 0, 0.3286, 0], ["Rb", "4h", 0, 0.1658, 0.5], ["U", "2d", 0, 0.5, 0.5], ["O", "4i", 0.3226, 0, 0.693], ["O", "8j", 0.1834, 0.3791, 0.6839]], "relaxed_in": "r²SCAN", "starting_structure": "a calculated one from the Alexandria database"}, "values": {"plasma_frequency_eV": 0.25, "rms_fermi_velocity_1e5_m_per_s": 0.62, "resistivity_times_mean_free_path_1e-16_ohm_m2": 527, "lowest_plasma_frequency_eV": 0.2, "highest_plasma_frequency_eV": 0.3, "resistivity_times_mean_free_path_along_best_axis_1e-16_ohm_m2": 394, "resistivity_times_mean_free_path_along_worst_axis_1e-16_ohm_m2": 747, "spin_polarisation_of_current_percent": -100}, "ground_state": {"method": "r²SCAN", "program": "dft", "energy_above_hull_meV_per_atom": 47, "magnetic_order": "ferromagnetic", "kind_of_order_is_decided_in_this_method": false}, "notes_on_the_results": {"notes": ["The plasma frequency is 0.30 eV at 9° from the normal to the ab plane, 0.24 at 9° from a and 0.20 along b, with a root mean square of 0.25.", "The resistivity times λ is 394 × 10⁻¹⁶ Ω m² at 8° from the normal to the ab plane, 551 at 8° from a and 747 along b, with a harmonic mean of 527.", "The mean plasma frequency is 0.01 eV for the majority spin and 0.25 eV for the minority spin, which add in squares. In these sums the two spins have 0.00 and 0.14 states per eV and atom. With one relaxation time, the current's spin polarisation is 100%, in favour of the minority spin.", "A plasma frequency under 0.2 eV may be mostly the k-mesh's noise.", "The remaining notes are on the crystal's structure and ground state.", "The magnetic order is undecided, since a rougher run with opposed spins, which are slight within the atomic spheres, ended near or below parallel spins and wasn't followed up.", "The ground state's Fermi level lies about 0.2 eV below a gap of about 2.2 eV, with 1 hole between them for every 12 atoms.", "Spin–orbit coupling takes the ground state's density of states at the Fermi level from 0.24 to 0.36 per eV per atom."]}, "run_times": {"this_property": ["r²SCAN single point with band energies, 5 runs (12 atoms, 336 k-points, spin-polarised): from 38 s (bands at 86 k-points) to 87 s (bands at 654 k-points) on 16 vCPUs (Intel Xeon), summing to 5.0 min.", "BoltzTraP2, band interpolation and Boltzmann transport, 3 runs (12 atoms, 9 bands): from 3 s (86 irreducible k-points) to 4 s (654 irreducible k-points) on 4 vCPUs (AMD EPYC), summing to 11 s.", "Together these used 82 vCPU-minutes."]}}